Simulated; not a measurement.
{"formula": "CaInF5", "space_group": "Immm", "property": "electric field gradients and quadrupole couplings", "method": {"name": "r²SCAN", "program": "dft", "known_error": "In our tests on 74 crystals, 83 quadrupole couplings of various elements lay typically 10% from the measured ones, and within 25% four times in five, though small ones can be far off."}, "notes": ["The gradients are for atoms at rest. Vzz is the tensor's principal value of largest size. A coupling is the size of eQVzz/h, for the isotope's tabulated quadrupole moment Q (Stone, IAEA, INDC(NDS)-0833, 2021). A site's number counts its element's sites in the structure's order.", "Spin–orbit coupling is left out, which can move the gradients at and beside In. In our tests it moved some heavy elements' by next to nothing, and Bi's in Bi₂Se₃ by over half.", "The remaining notes are on the crystal's structure and ground state.", "The gap of a halide in r²SCAN is typically 25 to 35% too narrow, by our tests."], "caution": "Some of these results are doubtful; see the notes after them.", "values": {"sites": {"Ca": {"Vzz_1e21_V_per_m2": 5.64, "asymmetry": 0.84, "isotope": "43Ca", "quadrupole_coupling_size_MHz": 5.57, "highest_NQR_line_MHz": 1.1}, "In": {"Vzz_1e21_V_per_m2": -4.18, "asymmetry": 0.37, "Vzz_axis": "along c (towards a neighbouring F)", "isotope": "115In", "quadrupole_coupling_size_MHz": 78.1, "highest_NQR_line_MHz": 12.9}, "F1": {"Vzz_1e21_V_per_m2": 11.6, "asymmetry": 0.27}, "F2": {"Vzz_1e21_V_per_m2": 5.92, "asymmetry": 0.98}, "F3": {"Vzz_1e21_V_per_m2": 8.84, "asymmetry": 0.06}}}, "structure": {"cell": {"a": 4.086, "b": 6.771, "c": 8.443}, "sites": [["Ca", "2a", 0, 0, 0], ["In", "2c", 0.5, 0.5, 0], ["F", "2d", 0.5, 0, 0.5], ["F", "4h", 0, 0.3082, 0.5], ["F", "4i", 0, 0, 0.2575]], "relaxed_in": "r²SCAN", "starting_structure": "a calculated one from the Alexandria database"}, "ground_state": {"method": "r²SCAN", "program": "dft", "energy_above_hull_meV_per_atom": 65, "magnetic_order": "none"}, "notes_on_the_results": {"notes": ["By Löwdin's projections, In's p orbital along the axis of Vzz holds 0.32 electrons, and the two across it 0.32 each on average. These counts move charge from anions to cations, so they compare only between sites with like neighbours, and to about 0.03 electron. In our tests an imbalance of under 0.2 electron followed the gradient poorly.", "Where the asymmetry is near 1, Vzz's sign and axis say little.", "The remaining notes are on the crystal's structure and ground state.", "Another structure of this formula, one built by analogy in space group P2_1/c, lies 33 meV per atom below the crystal."]}, "run_times": {"this_property": ["r²SCAN single point with electric field gradients (7 atoms, 360 k-points): 8 s on 4 vCPUs (AMD EPYC).", "r²SCAN single point (7 atoms, 360 k-points): 10 s on 4 vCPUs (AMD EPYC).", "Together these used 72 vCPU-seconds."]}}